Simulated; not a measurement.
{"formula": "AcPtI", "space_group": "P-3m1", "property": "Bader charges", "method": {"name": "r²SCAN+rVV10, with Bader's analysis of the density", "program": "our DFT code", "known_error": "In our tests on over 100 crystals, our DFT code's and VASP's mean charges of an element differed by 0.01 e in the median, and by about 0.3 e at most, in perchlorates, where our DFT code's match a calculation with all the electrons."}, "notes": ["A Bader charge is not an oxidation state: in a salt it's usually smaller, and in an alloy it also counts how the atoms share the space.", "Our own script averages the atoms' charges, and gives any maximum of the density on a bond between two like atoms of a non-metal or metalloid to those atoms.", "The values leave out spin–orbit coupling."], "caution": "The crystal's structure or ground state is in some doubt; see the notes after the results.", "structure": {"cell": {"a": 4.527, "c": 11.768}, "sites": [["Pt", "2d", "1/3", "2/3", 0.0304], ["Ac", "2c", 0, 0, 0.1689], ["I", "2d", "1/3", "2/3", 0.6417]], "relaxed_in": "r²SCAN+rVV10", "starting_structure": "a calculated one from the Alexandria database"}, "values": {"mean_charges_e": {"Pt": -1.18, "Ac": 1.89, "I": -0.71}, "mean_basin_volumes_Å3": {"Pt": 26.9, "Ac": 25.5, "I": 51.6}}, "ground_state": {"method": "r²SCAN+rVV10", "program": "our DFT code", "energy_above_hull_meV_per_atom": 11, "magnetic_order": "none"}, "notes_on_the_results": {"notes": ["The remaining notes are on the crystal's structure and ground state.", "The crystal's relaxation began in space group C2/m with 6 atoms in the primitive cell, and ended within 0.03 Å of the higher symmetry of space group P-3m1.", "In our tests on compounds of Rh, Ir, Pd, Pt or Au with oxygen or a halogen, so narrow a gap in r²SCAN+rVV10 was typically 45 to 65% narrower than HSE06's, which may itself be too wide."]}, "run_times": {"this_property": ["Our DFT code, r²SCAN+rVV10 single point with Bader charges (6 atoms, 192 k-points): 58 s on 4 vCPUs (Intel Xeon)."]}}